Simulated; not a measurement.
{"formula": "K4CuSi2O7", "space_group": "P-1", "property": "magnetic ordering temperature, exchange couplings and magnons", "method": {"name": "r²SCAN+U (U = 3 eV on Cu) fit to collinear orders' energies, with a classical Monte Carlo", "program": "The DFT code and UppASD 6.0.2", "known_error": "Our tests had too few crystals with such spins to give its error."}, "notes": ["The couplings are from the energies of collinear orders, with the relaxed crystal held. 14 runs were made, in cells of up to 28 atoms. The k-meshes have 24 to 27 points.", "They are fitted to E = −Σ J e·e over pairs of unit vectors, so a positive J favours parallel spins. There are 7 couplings, out to 8.3 Å, which take in those of longer bonds. They have as many terms as there are energies, so nothing tests the fit.", "The magnons are from linear spin-wave theory without anisotropy.", "Without a U, this fit gave KCuF₃ five times its measured temperature, so with spins on Cu its temperatures may be far too high.", "The Curie–Weiss temperature is much rougher than an ordering temperature, and can have the wrong sign where couplings compete.", "A coupling's neighbours are the number of such pairs that an atom of its first site has, on average.", "With the same couplings, quantum spins S would have mean-field and Curie–Weiss temperatures (S + 1)/S times as large as these classical ones.", "With a U the couplings and magnons may still be too strong. Classical spins order too low, which can hide that in the temperature.", "The remaining notes are on the crystal's structure and ground state.", "In our tests on ten oxides and oxychlorides of divalent Cu, the gap in r²SCAN with a U missed measured ones by 0.4 eV on average, and was from 1.0 too narrow to 0.4 too wide.", "r²SCAN+U can choose the wrong magnetic order, or give one to a crystal that really has none."], "caution": "Some of these results are doubtful; see the notes after them.", "values": {"neel_temperature_K": 1.3, "mean_field_temperature_K": 3.5, "curie_weiss_temperature_K": -3.5, "model_keeps_the_order": true, "magnon_bandwidth_meV": 1.8, "fastest_magnon_speed_km_per_s": 2.0, "slowest_magnon_speed_km_per_s": 0.11, "mean_spins_with_what_they_induce_μB": {"Cu": 1.0}, "chief_couplings": [{"pair": "Cu–Cu", "distance_Å": 6.06, "neighbours": 2, "spins": "parallel", "J_meV": -0.01}, {"pair": "Cu–Cu", "distance_Å": 6.78, "neighbours": 2, "spins": "parallel", "J_meV": 0.0}, {"pair": "Cu–Cu", "distance_Å": 6.86, "neighbours": 2, "spins": "opposed", "J_meV": 0.0}, {"pair": "Cu–Cu", "distance_Å": 7.4, "neighbours": 2, "spins": "opposed", "J_meV": -0.07}, {"pair": "Cu–Cu", "distance_Å": 7.46, "neighbours": 2, "spins": "opposed", "J_meV": -0.39}, {"pair": "Cu–Cu", "distance_Å": 7.7, "neighbours": 2, "spins": "parallel", "J_meV": 0.01}, {"pair": "Cu–Cu", "distance_Å": 8.34, "neighbours": 2, "spins": "opposed", "J_meV": 0.0}]}, "structure": {"cell": {"a": 6.057, "b": 6.778, "c": 6.861, "alpha": 113.73, "beta": 99.8, "gamma": 106.52}, "sites": [["K", "2i", 0.1867, 0.4304, 0.7844], ["K", "2i", 0.4289, 0.9528, 0.7194], ["Cu", "1a", 0, 0, 0], ["Si", "2i", 0.2787, 0.4264, 0.2745], ["O", "1h", 0.5, 0.5, 0.5], ["O", "2i", 0.0189, 0.2641, 0.2745], ["O", "2i", 0.2858, 0.658, 0.2624], ["O", "2i", 0.3176, 0.2328, 0.0571]], "relaxed_in": "r²SCAN+U (U = 3 eV on Cu)", "starting_structure": "a calculated one from the Open Quantum Materials Database"}, "ground_state": {"method": "r²SCAN+U", "program": "dft", "energy_above_hull_meV_per_atom": 10, "magnetic_order": "antiferromagnetic"}, "notes_on_the_results": {"notes": ["All of one atom's couplings add up to: Cu +0.90 meV. In such a sum each counts as positive where it favours this order. In the model, parallel spins lie 0.91 meV per spin above this order, with the structure held.", "In the model this order is stable against every small turn, so no spiral, canting or other order lies lower.", "In one direction its order has next to no stiffness, since its layers or chains are hardly coupled or since couplings cancel, and a lone layer or chain of such spins never quite orders. So the Monte Carlo's figure is only an estimate: the temperature at which the order spreads across the finite sample that was simulated, or across one of its layers. Whether and where the real crystal orders would depend on its anisotropy and on quantum fluctuations, which are left out."]}, "run_times": {"this_property": ["r²SCAN+U single point, 14 runs (28 atoms, spin-polarised): from 10 s (24 k-points) to 38 s (3×3×3 k-mesh) on 16 vCPUs, summing to 3.8 min.", "UppASD, classical Heisenberg Monte Carlo temperature scan with the model's ground state and spin waves (2 spins and 14 couplings per cell, supercells of some thousands of spins): 28 s on 16 vCPUs (AMD EPYC).", "Together these used 67 vCPU-minutes."]}}